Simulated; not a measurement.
{"formula": "La2B2C3", "space_group": "C2/m", "property": "orbital make-up of the electronic states", "method": {"name": "r²SCAN, with Löwdin's projections of the states", "program": "our DFT code", "known_error": "In our tests on 61 crystals, our DFT code and VASP agreed within 0.05 eV on a centre and 1 point on a share nine times in ten, but another choice of orbitals often changes a share by 10 to 60% of itself, and typically moves a centre by 0.1 eV, or by 0.3 for an early metal's d and 0.7 for a metal's p."}, "notes": ["Our DFT code projects the states on free atoms' orbitals, made orthogonal by Löwdin's method, and our own script averages over energy, so counts and shares are approximate.", "A shell's centre is the mean energy of the middle 80% of its filled states, over all its element's atoms, and its marks are the means around their 10% and 90% points. Its count includes its share of the bonds, so a formally empty shell has one too.", "Energies are from the valence-band top, and states are counted down to −12 eV, or −17 for La 5d, B 2p and C 2p. A shell may have gaps between its marks, so its centre is a mean and needn't be a level. Weight in a distant band can pull a mark far out, and the centre too.", "The shares of the highest filled and the lowest empty state are means over any states that are degenerate with them. Those within 0.3 eV can differ, since a flatter band nearby can outweigh that state.", "The rest of the states lies in shells that aren't named, such as most elements' outer s, or in no orbital, as between the atoms. Most metals' empty p shells aren't projected on, so their neighbours' counts and shares take in part of that weight.", "The d shell of La is wide enough to take in part of the neighbours' states, so its weight in the filled states can be too high.", "The f shell of La is empty in the free atom, so its count is mixed in from other states, and its weight in the filled states depends much on the projection.", "r²SCAN puts the empty f levels of La too low, so their share of the lowest empty states can be too high."], "caution": "The crystal's structure or ground state is in some doubt; see the notes after the results.", "structure": {"cell": {"a": 14.184, "b": 3.921, "c": 4.116, "beta": 94.01}, "sites": [["La", "4i", 0.352, 0, 0.7412], ["B", "4i", 0.0791, 0, 0.8067], ["C", "2a", 0, 0, 0], ["C", "4i", 0.1727, 0, 0.7084]], "relaxed_in": "r²SCAN", "starting_structure": "a calculated one from the Alexandria database"}, "values": {"filled_shells": {"La 5d": {"electrons_per_atom": 1.6, "centre_eV": -2.94, "lower_mark_eV": null, "upper_mark_eV": -0.7}, "La 4f": {"electrons_per_atom": 0.2, "centre_eV": -1.66, "lower_mark_eV": -4.9, "upper_mark_eV": -0.4}, "B 2p": {"electrons_per_atom": 2.3, "centre_eV": null, "lower_mark_eV": null, "upper_mark_eV": -2.0}, "C 2p": {"electrons_per_atom": 3.4, "centre_eV": -2.86, "lower_mark_eV": -8.0, "upper_mark_eV": -0.7}}, "shares_within_0.3_eV_of_the_valence_band_top_percent": {"C 2p": 72, "La 5d": 13, "La 4f": 9, "B 2p": 2, "the rest": 3}, "shares_within_0.3_eV_of_the_conduction_band_bottom_percent": {"La 5d": 59, "B 2p": 17, "C 2p": 14, "La 4f": 4, "the rest": 6}, "shares_of_the_highest_filled_state_percent": {"C 2p": 77, "La 4f": 15, "La 5d": 6, "B 2p": 1, "the rest": 2}, "shares_of_the_lowest_empty_state_percent": {"La 5d": 61, "B 2p": 17, "C 2p": 13, "La 4f": 1, "the rest": 9}}, "ground_state": {"method": "r²SCAN", "program": "our DFT code", "energy_above_hull_meV_per_atom": 59, "magnetic_order": "none"}, "notes_on_the_results": {"notes": ["Part of B 2p lies far down, among the s bands, which pull its lower mark down to −12.3 eV, and can pull its centre too, which comes out at −5.40 eV, so neither is given as a value.", "Part of La 5d lies far down, among the s bands, which pull its lower mark down to −10.4 eV, so that isn't given as a value.", "The remaining notes are on the crystal's structure and ground state.", "In r²SCAN, a gap as narrow as this crystal's is often half the real one, or less."]}, "run_times": {"this_property": ["Our DFT code, r²SCAN single point with density of states (7 atoms, 9×9×9 k-mesh, 3,150-point k-mesh for the density of states): 28 s on 16 vCPUs (Intel Xeon)."]}}